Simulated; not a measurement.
{"material": "amorphous SiO₂/largely crystalline HfO₂ with an oxide layer of Sm, at 10.9×10¹⁴ cations/cm²", "family": "thinner and thicker dipole layers between amorphous silica and largely crystalline hafnia", "design": {"dopant": "Sm", "codopant": null, "share": 50, "cations": 12}, "added_cations_1e14_per_cm2": {"Sm": 10.88}, "method": "Learned potentials made this structure. NEP89 quenched the two films, and PET-MAD relaxed them, and then, with every mass set to 25 u, melted the middle of the stack at 5000 K, held it at 3200 K for 4.5 ps, cooled it to 1400 K in 9 ps and then to 100 K, and relaxed it. r²SCAN in our DFT code at 500 eV (PAW, Γ point, dipole correction) then relaxed it for up to 12 steps, towards 0.12 eV/Å. Atoms tagged 0 stayed where the potentials put them, and those tagged 2 moved as one body. The undoped stacks' and crystalline oxides' values were calculated beforehand in our DFT code, with the same PAW files. A threshold shift is the vacuum step of a blank, which is the same stack with a layer of HfO₂, less this stack's. The learned potential is poor for open 4f shells, so it melted Y in place of Sm, and only the DFT relaxation tells the two apart. There Sm is trivalent, with its 4f electrons held in the core, so their levels are left out of the gap. The blank's layer has as many cations as this one. What HSE06 adds to the blank is taken from a blank with eight. No cell was tested for whether bonds still join the silica to the hafnia.", "check_against_measurements": "At this dose the method failed its check. With La, Al and Y, mean shifts from the blank were 0.37 V off, where predicting no shift gives 0.29, though the three came out in the measured order. From the stack with no layer, which wasn't the check's zero, they were 0.20 V off. The measured values were interpolated or scaled from other doses, and the other elements and quantities are unchecked at this one. No measured shift was compared for Sm.", "limits": "There is no silicon channel, gate metal or fixed charge, and the layer was put at the interface by hand. The potentials have no explicit long-range electrostatics. PET-MAD's energies favour large dipoles more than r²SCAN's do, so it probably exaggerates differences between layers. The slab's free faces can set its gap. The melt's height is fixed by an assumed volume for each oxide, which the added thickness mostly repeats.", "note": "This is one small glass. Its step scatters from glass to glass by 0.6 to 1.2 V, depending on the layer, so only the mean of many is a prediction. A state's shares are as our DFT code divides it among the atoms, and another division would give other shares.", "caution": "Some of these results are doubtful; see the notes after them.", "zero_of_the_shifts": "The blank only adds HfO₂ to HfO₂, which should shift nothing, yet its vacuum step lies 0.41 ± 0.05 V from that of the stack with no layer, for an unknown cause. So the zero of these shifts is unsure by about that much, and those from the blank were mostly more negative than the measured ones.", "threshold_shift_of_all_cells_V": {"mean": -0.687, "standard_error": 0.083, "cells": 125, "mean_from_the_stack_with_no_layer": -0.275}, "r2SCAN": {"vacuum_step_hafnia_less_silica_eV": -0.52, "slab_gap_eV": 3.932, "highest_filled_state_shares": {"Si": 0.0, "O": 0.95, "Hf": 0.04, "Sm": 0.01}, "lowest_empty_state_shares": {"Si": 0.01, "O": 0.49, "Hf": 0.38, "Sm": 0.13}, "threshold_shift_V": -1.302, "largest_force_left_eV_per_angstrom": 1.257, "dopants": {"Sm": {"effective_coordination_number": 6.03, "oxygen_bond_angstrom": 2.333, "share_of_its_oxygens_on_Si": 0.34, "share_of_its_oxygens_on_Hf": 0.7}}, "Si_O_Si_bridges": 42, "oxygens_on_one_Si": 12, "O_O_bonds": 0}, "structure_from_the_learned_potentials": {"cell_angstrom": [10.5, 10.5, 31.0], "elements": "Si Si Si O O O O O Si O O O O O O O O O Si O Si O O O Si O O O O O Si O Si O O Si Si O Si Si Si O O O Si O O O Si O O Si O Si Si O O O O O O O O Si O O O Si Si O Si Si Hf O O Hf Hf O Hf O O O O O O Hf O Hf O Hf Hf O O Hf Hf O O O O Hf O O Hf O O O O Hf Hf Hf O Hf O O O O O Hf O O O O O Hf O Hf Hf O Hf O O O Hf O Hf O O O O O Hf O O O Sm Sm O O Sm O Sm O Sm Sm O O O O Sm O O Sm O Sm O O O O Sm Sm O Sm O O", "tags": "101000110010010110110100101010110101100011110110011011010001100101011000122122212221121222221212122211121121112211112121112121221111222221211121111111111111111111111111111111", "positions_angstrom": [[6.192, 9.342, 10.87], [5.356, 6.507, 6.09], [5.665, 1.407, 9.347], [4.18, 5.397, 5.93], [1.628, 4.806, 5.858], [1.114, 8.47, 8.024], [5.222, 2.02, 10.79], [0.985, 4.934, 12.118], [8.049, 5.33, 6.302], [6.78, 2.412, 8.755], [9.427, 1.965, 10.457], [6.089, 2.103, 6.238], [2.906, 4.525, 8.154], [9.672, 3.317, 17.158], [0.042, 10.028, 6.226], [4.822, 3.833, 15.506], [2.917, 6.766, 12.757], [6.75, 5.894, 5.497], [2.787, 5.623, 9.355], [7.444, 8.69, 11.653], [1.043, 8.726, 6.432], [5.36, 8.155, 10.086], [2.514, 9.02, 5.873], [9.442, 9.755, 8.559], [0.388, 1.954, 9.7], [4.476, 9.098, 7.777], [5.369, 10.261, 12.064], [7.927, 3.803, 6.811], [0.137, 1.37, 15.428], [8.487, 1.21, 7.008], [0.433, 4.815, 10.549], [1.419, 1.061, 10.588], [0.017, 8.71, 9.182], [6.299, 5.783, 17.736], [3.513, 2.834, 6.217], [9.694, 1.738, 16.644], [4.713, 3.842, 13.85], [0.571, 7.324, 5.772], [4.574, 1.642, 6.59], [4.758, 7.742, 8.61], [5.843, 1.384, 12.152], [5.262, 2.24, 13.45], [6.386, 10.474, 9.703], [7.47, 1.395, 12.23], [0.358, 5.767, 6.211], [0.946, 3.456, 9.842], [0.566, 9.164, 10.624], [5.62, 6.753, 7.673], [9.351, 6.058, 8.737], [1.31, 6.015, 9.894], [9.385, 5.042, 10.046], [4.083, 9.208, 6.196], [3.417, 5.054, 10.755], [7.665, 8.216, 13.261], [9.804, 0.37, 7.43], [9.553, 7.463, 9.457], [4.896, 7.964, 5.471], [0.142, 5.61, 7.832], [4.504, 1.344, 8.194], [10.092, 0.548, 12.445], [8.228, 6.669, 13.546], [0.369, 1.413, 8.134], [4.37, 0.25, 5.772], [2.684, 5.286, 12.228], [9.456, 5.36, 5.476], [9.234, 5.834, 18.637], [3.315, 7.041, 8.777], [0.923, 10.406, 11.618], [9.068, 1.845, 12.076], [8.207, 6.273, 7.623], [3.06, 4.377, 6.53], [7.349, 2.369, 7.219], [4.685, 4.577, 17.88], [9.865, 4.994, 25.472], [6.368, 7.8, 25.528], [8.076, 9.866, 21.397], [1.118, 8.952, 25.097], [9.867, 10.243, 25.474], [8.116, 3.701, 25.102], [1.093, 3.344, 19.575], [1.117, 7.482, 23.706], [1.115, 4.957, 23.514], [2.866, 4.994, 25.468], [4.419, 8.545, 19.738], [4.487, 3.409, 19.507], [2.867, 1.118, 23.998], [9.807, 0.752, 21.891], [8.119, 8.95, 25.101], [6.364, 2.551, 25.529], [6.366, 1.114, 24.003], [1.116, 3.702, 25.096], [8.114, 2.23, 23.715], [2.877, 3.547, 21.551], [2.868, 6.368, 23.998], [8.027, 4.532, 21.501], [4.625, 10.207, 23.516], [6.372, 0.77, 21.865], [2.868, 7.804, 25.524], [4.622, 4.958, 23.516], [4.617, 3.701, 25.099], [2.915, 6.098, 21.809], [2.556, 8.152, 17.807], [9.914, 7.228, 20.148], [8.117, 7.481, 23.712], [0.991, 8.503, 19.755], [6.255, 3.502, 21.603], [8.116, 4.954, 23.518], [2.348, 6.978, 16.136], [7.933, 4.497, 17.684], [1.119, 9.884, 18.139], [4.619, 7.482, 23.71], [9.864, 1.115, 24.001], [4.157, 6.981, 15.366], [1.048, 0.505, 19.952], [10.255, 9.168, 16.832], [6.554, 6.005, 21.513], [8.116, 10.205, 23.519], [4.651, 9.914, 21.387], [6.366, 4.992, 25.475], [6.381, 8.779, 21.396], [2.016, 8.608, 15.064], [8.091, 3.561, 19.654], [1.115, 10.207, 23.514], [1.053, 9.826, 21.536], [9.87, 7.803, 25.524], [2.832, 7.347, 20.101], [4.62, 8.952, 25.099], [1.114, 2.23, 23.707], [1.142, 4.553, 21.374], [4.389, 5.915, 19.634], [8.159, 1.198, 16.431], [9.694, 6.045, 21.733], [6.368, 6.365, 24.002], [4.617, 2.232, 23.709], [9.866, 6.366, 24.0], [6.367, 10.242, 25.477], [2.868, 10.244, 25.467], [7.988, 4.837, 15.701], [2.865, 2.554, 25.522], [2.86, 5.21, 17.384], [4.562, 4.68, 21.338], [6.319, 3.13, 17.656], [9.867, 2.553, 25.526], [2.803, 8.726, 21.598], [6.215, 1.965, 15.705], [6.343, 2.062, 19.938], [10.133, 0.942, 18.009], [6.395, 8.766, 17.798], [6.286, 7.424, 19.56], [9.892, 3.551, 21.65], [2.829, 1.87, 19.917], [5.766, 4.911, 13.345], [9.828, 1.99, 20.052], [8.253, 9.772, 17.74], [5.125, 0.33, 16.042], [6.114, 8.128, 13.835], [1.174, 5.977, 19.829], [4.712, 0.593, 19.702], [6.266, 6.212, 14.947], [1.868, 9.916, 12.804], [9.303, 3.158, 12.966], [0.166, 9.85, 14.587], [8.023, 0.556, 19.709], [9.579, 5.023, 14.179], [0.684, 5.783, 15.775], [2.63, 0.576, 17.876], [8.383, 8.394, 19.602], [9.831, 8.702, 21.675], [4.423, 9.754, 17.714], [0.73, 4.792, 17.888], [2.913, 0.757, 21.854], [3.719, 8.522, 13.644], [3.235, 4.104, 13.228], [8.675, 9.18, 14.05]]}, "structure_after_r2SCAN": {"cell_angstrom": [10.5, 10.5, 31.0], "elements": "Si Si Si O O O O O Si O O O O O O O O O Si O Si O O O Si O O O O O Si O Si O O Si Si O Si Si Si O O O Si O O O Si O O Si O Si Si O O O O O O O O Si O O O Si Si O Si Si Hf O O Hf Hf O Hf O O O O O O Hf O Hf O Hf Hf O O Hf Hf O O O O Hf O O Hf O O O O Hf Hf Hf O Hf O O O O O Hf O O O O O Hf O Hf Hf O Hf O O O Hf O Hf O O O O O Hf O O O Sm Sm O O Sm O Sm O Sm Sm O O O O Sm O O Sm O Sm O O O O Sm Sm O Sm O O", "tags": "101000110010010110110100101010110101100011110110011011010001100101011000122122212221121222221212122211121121112211112121112121221111222221211121111111111111111111111111111111", "positions_angstrom": [[6.223, 9.258, 10.764], [5.356, 6.507, 6.09], [5.688, 1.357, 9.29], [4.18, 5.397, 5.93], [1.628, 4.806, 5.858], [1.114, 8.47, 8.024], [5.193, 1.933, 10.712], [0.912, 4.731, 12.043], [8.049, 5.33, 6.302], [6.78, 2.412, 8.755], [9.39, 1.764, 10.32], [6.089, 2.103, 6.238], [2.906, 4.525, 8.154], [9.445, 2.579, 16.887], [0.042, 10.028, 6.226], [4.433, 3.014, 15.402], [2.68, 6.302, 13.199], [6.75, 5.894, 5.497], [2.792, 5.621, 9.381], [7.509, 8.61, 11.473], [1.043, 8.726, 6.432], [5.366, 8.073, 10.065], [2.514, 9.02, 5.873], [9.442, 9.755, 8.559], [0.385, 1.888, 9.684], [4.476, 9.098, 7.777], [5.343, 10.102, 11.929], [7.927, 3.803, 6.811], [-0.035, 0.908, 14.995], [8.487, 1.21, 7.008], [0.408, 4.75, 10.473], [1.438, 1.047, 10.595], [0.017, 8.71, 9.182], [6.033, 4.965, 17.286], [3.513, 2.834, 6.217], [9.528, 1.071, 16.254], [4.552, 3.433, 13.836], [0.571, 7.324, 5.772], [4.574, 1.642, 6.59], [4.758, 7.742, 8.61], [5.816, 1.195, 11.997], [5.196, 1.93, 13.293], [6.399, 10.408, 9.604], [7.434, 1.132, 12.075], [0.358, 5.767, 6.211], [0.894, 3.403, 9.755], [0.71, 9.073, 10.562], [5.62, 6.753, 7.673], [9.351, 6.058, 8.737], [1.294, 5.972, 9.886], [9.359, 5.016, 10.02], [4.083, 9.208, 6.196], [3.356, 5.069, 10.834], [7.554, 7.992, 13.038], [9.804, 0.37, 7.43], [9.553, 7.46, 9.463], [4.896, 7.964, 5.471], [0.142, 5.61, 7.832], [4.504, 1.344, 8.194], [10.026, 0.235, 12.251], [8.203, 6.504, 13.252], [0.369, 1.413, 8.134], [4.37, 0.25, 5.772], [2.584, 5.005, 12.309], [9.456, 5.36, 5.476], [8.931, 5.101, 18.317], [3.315, 7.041, 8.777], [0.987, 10.321, 11.552], [9.032, 1.532, 11.912], [8.207, 6.273, 7.623], [3.06, 4.377, 6.53], [7.349, 2.369, 7.219], [4.438, 3.775, 17.477], [9.652, 4.035, 25.057], [6.155, 6.842, 25.113], [7.898, 8.992, 20.979], [0.905, 7.993, 24.682], [9.654, 9.285, 25.058], [7.902, 2.742, 24.686], [0.952, 2.557, 19.122], [0.904, 6.523, 23.291], [0.902, 3.998, 23.099], [2.652, 4.035, 25.053], [4.283, 7.616, 19.272], [4.268, 2.55, 19.068], [2.654, 0.159, 23.583], [9.609, -0.152, 21.458], [7.905, 7.992, 24.686], [6.15, 1.592, 25.114], [6.152, 0.156, 23.588], [0.903, 2.743, 24.681], [7.901, 1.271, 23.3], [2.675, 2.62, 21.176], [2.654, 5.409, 23.583], [7.832, 3.658, 21.112], [4.412, 9.248, 23.1], [6.177, -0.152, 21.454], [2.654, 6.845, 25.108], [4.409, 3.999, 23.101], [4.404, 2.742, 24.684], [2.687, 5.171, 21.399], [2.257, 7.19, 17.474], [9.708, 6.4, 19.818], [7.904, 6.522, 23.297], [0.778, 7.629, 19.377], [6.048, 2.62, 21.232], [7.902, 3.996, 23.103], [2.239, 6.36, 15.541], [7.733, 3.761, 17.322], [0.97, 8.954, 17.7], [4.406, 6.523, 23.295], [9.651, 0.156, 23.586], [4.17, 6.827, 15.38], [0.822, -0.423, 19.481], [10.055, 8.239, 16.424], [6.339, 5.11, 21.157], [7.902, 9.246, 23.104], [4.473, 8.98, 20.958], [6.153, 4.033, 25.06], [6.206, 7.881, 21.004], [2.028, 8.348, 15.102], [7.877, 2.79, 19.255], [0.902, 9.248, 23.099], [0.873, 8.938, 21.106], [9.656, 6.844, 25.109], [2.642, 6.438, 19.662], [4.407, 7.993, 24.684], [0.901, 1.272, 23.292], [0.964, 3.664, 20.963], [4.186, 5.02, 19.27], [7.995, 0.535, 16.029], [9.46, 5.157, 21.352], [6.155, 5.406, 23.587], [4.404, 1.273, 23.294], [9.652, 5.408, 23.585], [6.154, 9.283, 25.062], [2.655, 9.285, 25.052], [7.984, 4.461, 15.492], [2.651, 1.595, 25.107], [2.738, 4.65, 16.88], [4.337, 3.761, 20.949], [6.16, 2.338, 17.251], [9.654, 1.594, 25.111], [2.633, 7.808, 21.146], [5.943, 1.118, 15.369], [6.137, 1.186, 19.514], [10.053, 0.113, 17.46], [6.348, 7.685, 17.045], [6.18, 6.474, 19.177], [9.709, 2.678, 21.249], [2.645, 0.947, 19.441], [5.584, 4.605, 13.623], [9.64, 1.16, 19.564], [8.124, 8.964, 17.251], [4.676, -0.603, 15.316], [5.992, 7.803, 13.475], [0.936, 5.143, 19.474], [4.551, -0.375, 19.248], [6.315, 6.133, 15.113], [1.925, 9.797, 12.718], [9.302, 2.82, 12.771], [0.082, 9.327, 14.321], [7.85, -0.314, 19.25], [9.48, 4.744, 13.852], [0.56, 5.254, 15.345], [2.488, -0.386, 17.426], [8.214, 7.618, 19.23], [9.639, 7.808, 21.332], [4.174, 8.564, 17.118], [0.585, 4.141, 17.445], [2.686, -0.193, 21.429], [3.788, 8.544, 13.597], [3.127, 3.694, 13.095], [8.368, 8.975, 14.002]]}, "notes_on_the_results": {"known_limit": "Where our DFT code holds a lanthanide's 4f shell in the core, it uses pslibrary's PAW files with an added f projector. That projector was set by agreement with VASP, so a repeat in VASP isn't wholly independent. "}, "run_times": ["melt and quench of 2 cells with the learned potential PET-MAD, 64 runs (174 atoms): 2,109 to 6,602 s each on 4 vCPUs (AMD EPYC, Intel Xeon).", "r²SCAN relaxation in our DFT code, 126 runs (174 atoms): 210 to 1,578 s each on 16 vCPUs (AMD EPYC, Intel Xeon).", "HSE06 single point in our DFT code, 4 runs (174 atoms): 785 to 1,140 s each on 16 vCPUs (AMD EPYC, Intel Xeon)."]}